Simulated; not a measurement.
{"formula": "Na2LiBiCl6", "space_group": "R3", "property": "refractive index and optical absorption", "method": {"name": "r²SCAN+rVV10 by independent particles, moved to HSE06's gap, without excitons, local fields, phonons or spin–orbit coupling", "program": "dft", "known_error": "In our tests on 54 crystals with direct gaps over 1.2 eV, it missed the refractive index measured below the gap by 3% on average, while Abbe numbers were about a quarter too high, and absorption near the edge was often only half the measured."}, "notes": ["The onsets share the error of HSE06's gap. In our tests on 56 compounds of Tl, Pb or Bi, HSE06 without spin–orbit coupling missed the measured gap by 0.5 eV on average, and was usually too wide.", "Coordinates of k are in the reciprocal axes of the conventional cell.", "The remaining notes are on the crystal's structure and ground state.", "Without spin–orbit coupling, the gap in r²SCAN+rVV10 of a compound of Pb, Bi or Po can be far wider than the real one, as it is in PbTe and Bi₂Te₃.", "With spin–orbit coupling a gap in r²SCAN+rVV10 is usually too narrow, so it needn't be nearer the real one than the gap without."], "caution": "Some of these results are doubtful; see the notes after them.", "values": {"refractive_index_at_long_wavelengths": 1.85, "electronic_permittivity": 3.44, "refractive_index_at_589_nm": 1.91, "refractive_index_at_589_nm_by_polarisation": {"across c": 1.91, "along c": 1.9}, "birefringence_at_long_wavelengths": 0.004, "birefringence_at_589_nm": 0.003, "abbe_number": 23, "onset_of_direct_absorption_at_1_per_μm_eV": 5.08, "onset_above_band_gap_eV": 0.04, "onset_of_direct_absorption_at_10_per_μm_eV": 5.13, "direct_absorption_at_589_nm_per_μm": 0, "efficiency_of_an_ideal_solar_cell_0.5_μm_thick_by_direct_absorption_percent": 0.0}, "structure": {"cell": {"a": 6.827, "c": 18.246}, "sites": [["Na", "3a", 0, 0, 0], ["Na", "3a", 0, 0, 0.498], ["Li", "3a", 0, 0, 0.2048], ["Bi", "3a", 0, 0, 0.6971], ["Cl", "9b", 0.0331, 0.691, 0.2692], ["Cl", "9b", 0.0438, 0.3576, 0.7734]], "relaxed_in": "r²SCAN+rVV10", "starting_structure": "a calculated one from the Alexandria database"}, "ground_state": {"method": "r²SCAN+rVV10", "program": "dft", "energy_above_hull_meV_per_atom": 14, "magnetic_order": "none"}, "notes_on_the_results": {"notes": ["Every transition is moved up by 0.55 eV, which makes the least direct gap 5.08 eV, as in HSE06. The band gap in HSE06 is 5.04 eV, and without phonons nothing is absorbed between the two.", "The transition across r²SCAN+rVV10's least direct gap, at a point near k = (0, 0, 1.17), is allowed: its Kane energy 2|p|²/m is 1.25 eV, as a mean over polarisations (0.00 across c and 3.7 along c).", "The polarisations' onsets lie close together: their spread, from where one reaches 1 per μm to where all do, is 0.02 eV.", "Up to 12 eV, the mean ε₂, smoothed by 0.1 eV, has peaks of 6.7 at 5.3 eV, 6.9 at 6.5 eV and 4.6 at 10.7 eV.", "Spin–orbit coupling, which is left out, narrows the least direct gap by 1.12 eV, and may move the onsets by as much."]}, "run_times": {"this_property": ["HSE06 single point with band energies (10 atoms, 25 k-points, bands at 5 k-points): 13 s on 16 vCPUs (AMD EPYC).", "r²SCAN+rVV10 single point with independent-particle optics (10 atoms, 4×4×4 k-mesh, 85 bands, k·p interpolation between the k-points): 34 s on 4 vCPUs (Intel Xeon).", "r²SCAN+rVV10 single point with independent-particle optics (10 atoms, 4×4×4 k-mesh, 1 k-point for the optics, 26 empty bands): 25 s on 4 vCPUs (Intel Xeon).", "Together these used 7.4 vCPU-minutes."]}}